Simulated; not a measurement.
{"material": "Hf₂Ni on ZnO(000-1)", "family": "contacts to zinc oxide and gallium oxide", "design": {"semiconductor": "ZnO", "face": "(000-1)", "contact": "Hf2Ni"}, "name": "Hf₂Ni on ZnO(000-1)", "semiconductor": "ZnO", "semiconductor_face": "(000-1)", "contact": "Hf2Ni", "contact_structure": "relaxed from COD 1524523", "contact_space_group": "I4/mcm", "spin": "none, so any magnetic order is left out", "terminating_element": null, "segregated_element": null, "method": "Periodic cells of alternating semiconductor and contact, each with two interfaces and its own orientation of the contact, which takes the strain. The learned potential PET-MAD chose each cell's endings and arrangement. Our DFT code then relaxed all but the semiconductor's middle in r²SCAN (PAW, 480 eV). A barrier joins r²SCAN's Fermi level to the bulk's HSE06 band edges through the electrostatic potential in that middle, with spin–orbit coupling in the valence edge. It is the named face's, and the interface energy is the mean of that face's and the opposite one's. The interface energy is against the bulk semiconductor and the strained contact, whose strain energy is the learned potential's, at the chemical potentials given, which are in the middle of any range that is left free, and against the pure element for any added atoms. That with no reservoir has each cell at the potentials that favour it least, of those that the two crystals allow. A relaxation has settled once its forces are under 0.12 eV/Å and the next step promises under 0.03 eV, or once they are under 0.35 eV/Å and two steps have gained under 0.03 eV.", "check_against_measurements": {"summary": "This method failed its comparison with measurements on such contacts. Against published electron barriers of 28 contacts on ZnO and β-Ga₂O₃, it was 0.57 eV off (root mean square), and 0.28 eV too low on average. The difference between two contacts was 0.75 eV off, which is worse than the 0.25 eV of predicting none, as it makes barriers vary with the metal far more than measured ones do. Compounds and interface energies are unchecked. That comparison came before the search was made to favour stoichiometric faces, and a rerun of most of its cases was still worse than predicting none. The calculated gaps of ZnO and β-Ga₂O₃ are only 2.50 and 4.19 eV, against a measured 3.35 (as quoted in Allen's thesis, University of Canterbury, 2008) and 4.88 (as quoted by Mock et al., Physical Review B 96, 245205, 2017), so hole barriers are probably too low. So these values are this method's, and aren't known to be a real contact's.", "properties": {}}, "notes": ["on this polar face the barrier is rough, as the potential's slope in the semiconductor's middle is followed in a straight line to the face", "every interface is clean and at 0 K; the search lets the outer 3 to 4 Å of each crystal mix, which for a reactive metal can take up most or all of the contact, as that may be only 11 Å thick", "the search is short and can miss the lowest arrangement, and the barriers have no image lowering or band bending", "the k-mesh is shifted to leave out the zone's centre, so states at a band's very edge aren't sampled; a negative barrier means that the Fermi level lies in the band, and its size is rough", "VASP supplied the band edges' small steps from the k-mesh to the true extrema, and the spin–orbit shift", "in choosing the cells, any more or less O than a stoichiometric face has was priced at whichever end of the semiconductor's range of chemical potentials favours it least", "the search could add or remove outer atoms, so the element that meets the contact needn't be the one that usually ends this face"], "caution": "Some of these results are doubtful; see the notes after them.", "electron_barrier_eV": -0.53, "hole_barrier_eV": 3.03, "hse06_band_gap_eV": 2.5, "interface_energy_J_per_m2": -5.19, "interface_energy_with_no_reservoir_J_per_m2": -3.0, "values_are": "means over the cells", "cells_without_a_result": 0, "barrier_standard_error_eV": 0.27, "barrier_standard_error_is": "from the 0.27 eV by which such a contact's cells usually scatter", "chemical_potentials_against_the_elements_eV": {"Zn": -1.64, "O": -1.64, "Hf": -0.24, "Ni": -0.48}, "cells": [{"contact_face": "(110)", "contact_strains_percent": [-5.0, -5.5], "area_angstrom2": 63.6, "formula": "Hf35Ni12O64Zn55", "electron_barrier_eV": -0.53, "hole_barrier_eV": 3.03, "interface_energy_J_per_m2": -5.19, "rough_electron_barrier_at_the_opposite_face_eV": 0.03, "depth_of_the_deepest_atom_whose_bonding_differs_from_the_bulks_angstrom": 5.2, "k_mesh": [4, 4, 1], "largest_force_eV_per_angstrom": 0.093, "relaxation_settled": true, "thickest_mixed_layer_angstrom": 4.5, "contact_atoms": 47, "contact_atoms_over_3.6_angstrom_from_the_semiconductors": 13, "structure_from_the_learned_potential": {"lattice_angstrom": [[6.478, 5.61, 0.0], [-8.097, 2.805, 0.0], [-2.976, -2.558, 35.264]], "species": ["Hf", "Hf", "Hf", "Hf", "Hf", "Hf", "Hf", "Hf", "O", "O", "O", "O", "O", "O", "O", "Hf", "Hf", "Hf", "O", "O", "Hf", "O", "O", "O", "Zn", "Hf", "O", "Zn", "O", "Zn", "O", "Zn", "Zn", "Zn", "Zn", "Zn", "Zn", "Zn", "Zn", "Zn", "Zn", "Zn", "O", "O", "O", "O", "O", "O", "O", "Zn", "Zn", "Zn", "Zn", "Zn", "Zn", "Zn", "O", "O", "O", "O", "O", "O", "O", "Zn", "Zn", "Zn", "Zn", "Zn", "Zn", "Zn", "O", "O", "O", "O", "O", "O", "O", "Zn", "Zn", "Zn", "Zn", "Zn", "Zn", "Zn", "O", "O", "O", "O", "O", "O", "O", "Zn", "Zn", "Zn", "Zn", "Zn", "Zn", "Zn", "O", "O", "O", "O", "O", "O", "O", "Zn", "Zn", "Zn", "Zn", "Zn", "Zn", "Zn", "O", "O", "O", "O", "O", "O", "O", "Zn", "Zn", "Zn", "Zn", "Zn", "Hf", "O", "Hf", "O", "Zn", "Hf", "O", "O", "Hf", "O", "Hf", "Hf", "Hf", "O", "O", "Hf", "Hf", "Hf", "Ni", "Ni", "Ni", "Ni", "Ni", "Ni", "Hf", "Hf", "Hf", "Hf", "Hf", "Hf", "Hf", "Hf", "Hf", "Hf", "Hf", "Hf", "Ni", "Ni", "Ni", "Ni", "Ni", "Ni"], "cartesian_positions_angstrom": [[3.951, 5.053, -14.49], [-5.757, 2.991, -14.59], [-0.988, 4.127, -14.272], [-2.977, 2.203, -13.015], [-1.409, 6.865, -12.959], [-4.15, 5.136, -12.824], [-0.052, 1.649, -12.746], [1.322, 5.459, -12.723], [0.621, 7.529, -12.701], [3.12, 4.258, -12.65], [-6.029, 4.579, -11.841], [6.343, 5.584, -11.566], [-2.757, 6.045, -11.602], [2.696, 6.599, -11.458], [-3.513, 3.575, -11.372], [-1.348, 4.27, -11.282], [4.346, 5.19, -11.1], [-5.342, 2.718, -10.873], [0.8, 4.572, -10.91], [-0.502, 2.451, -10.422], [1.655, 2.949, -10.071], [3.372, 3.818, -9.862], [-6.452, 3.724, -9.463], [4.7, 5.869, -9.246], [0.084, 6.137, -9.571], [-0.49, 1.527, -8.524], [0.988, 3.032, -8.152], [3.666, 4.482, -7.967], [-1.684, 2.816, -7.547], [-6.129, 2.647, -7.802], [-3.338, 5.672, -7.463], [2.15, 6.532, -7.96], [-3.56, 3.706, -7.684], [-0.292, 4.446, -7.712], [-1.584, 6.552, -7.807], [-4.871, 2.77, -5.589], [-3.246, 5.663, -5.441], [-1.638, 2.737, -5.448], [0.008, 5.674, -5.587], [0.029, 0.004, -5.796], [1.615, 2.8, -5.346], [3.208, 5.62, -5.735], [-6.48, 3.733, -4.926], [3.202, 3.778, -4.921], [-3.25, 3.74, -4.951], [-1.605, 6.604, -4.92], [-1.596, 0.86, -4.974], [-0.022, 3.74, -4.949], [1.638, 6.54, -4.9], [-6.478, 3.74, -2.929], [3.239, 3.74, -2.929], [-3.239, 3.74, -2.929], [-1.619, 6.545, -2.929], [-1.619, 0.935, -2.929], [0.0, 3.74, -2.929], [1.619, 6.545, -2.929], [-4.858, 2.805, -2.296], [-3.239, 5.61, -2.296], [-1.619, 2.805, -2.296], [0.0, 5.61, -2.296], [0.0, 0.0, -2.296], [1.619, 2.805, -2.296], [3.239, 5.61, -2.296], [-4.858, 2.805, -0.316], [-3.239, 5.61, -0.316], [-1.619, 2.805, -0.316], [0.0, 5.61, -0.316], [0.0, 0.0, -0.316], [1.619, 2.805, -0.316], [3.239, 5.61, -0.316], [-6.478, 3.74, 0.316], [3.239, 3.74, 0.316], [-3.239, 3.74, 0.316], [-1.619, 6.545, 0.316], [-1.619, 0.935, 0.316], [0.0, 3.74, 0.316], [1.619, 6.545, 0.316], [-6.478, 3.74, 2.296], [3.239, 3.74, 2.296], [-3.239, 3.74, 2.296], [-1.619, 6.545, 2.296], [-1.619, 0.935, 2.296], [0.0, 3.74, 2.296], [1.619, 6.545, 2.296], [-4.858, 2.805, 2.929], [-3.239, 5.61, 2.929], [-1.619, 2.805, 2.929], [0.0, 5.61, 2.929], [0.0, 0.0, 2.929], [1.619, 2.805, 2.929], [3.239, 5.61, 2.929], [-4.839, 2.824, 4.895], [-3.254, 5.628, 4.89], [-1.62, 2.82, 4.885], [-0.008, 5.582, 4.892], [0.004, -0.018, 4.89], [1.622, 2.812, 4.882], [3.232, 5.568, 4.888], [-6.481, 3.755, 5.525], [3.227, 3.71, 5.649], [-3.222, 3.776, 5.569], [-1.625, 6.524, 5.561], [-1.63, 0.934, 5.471], [0.012, 3.713, 5.591], [1.62, 6.544, 5.469], [-1.666, 0.956, 7.404], [1.634, 6.548, 7.412], [-6.524, 3.76, 7.463], [-1.53, 6.515, 7.513], [-3.198, 3.811, 7.521], [-0.015, 3.687, 7.547], [3.187, 3.705, 7.61], [-4.85, 2.843, 7.955], [6.433, 5.597, 7.996], [3.221, 5.604, 8.078], [0.082, 5.568, 8.073], [-1.66, 2.788, 8.17], [-3.22, 5.675, 8.426], [1.597, 2.739, 8.468], [-5.049, 2.874, 9.856], [-0.272, 0.339, 9.924], [3.55, 5.78, 10.006], [0.561, 5.252, 10.032], [-1.705, 2.711, 10.194], [-2.926, 6.114, 10.425], [-0.96, 6.501, 10.52], [1.235, 2.557, 10.546], [3.211, 3.01, 11.179], [-3.9, 1.723, 11.604], [-0.228, 7.624, 12.08], [-6.429, 4.109, 12.249], [-2.672, 5.147, 12.26], [-1.43, 0.742, 12.368], [0.923, 3.643, 12.49], [2.736, 4.562, 12.593], [-1.096, 3.884, 12.656], [-4.446, 4.204, 12.692], [-0.514, 5.951, 13.223], [-1.527, 8.38, 13.647], [-2.482, 6.412, 13.972], [0.938, 2.161, 14.051], [-3.889, 1.606, 14.302], [3.277, 2.925, 14.888], [-1.524, 2.104, 14.939], [0.179, 6.51, 15.016], [4.0, 5.293, 14.997], [-5.453, 3.372, 15.151], [-0.678, 4.285, 15.243], [-3.094, 3.996, 16.003], [1.727, 4.726, 16.063], [0.098, 0.055, 16.009], [4.427, 3.876, 17.497], [-5.297, 1.967, 17.476], [-0.415, 2.903, 17.484], [2.288, 1.976, 17.552], [-0.965, 5.746, 17.567], [-2.574, 1.067, 17.396], [1.815, 4.894, 19.051], [0.073, 0.13, 18.95], [-3.163, 3.777, 18.974], [4.237, 5.287, 20.022], [-5.613, 3.406, 20.051], [-0.629, 4.25, 19.971], [3.39, 2.96, 20.066], [0.079, 6.714, 20.04], [-1.546, 1.976, 19.941]]}, "structure_relaxed_in_r2scan": {"lattice_angstrom": [[6.478, 5.61, 0.0], [-8.097, 2.805, 0.0], [-3.087, -2.658, 35.204]], "species": ["Hf", "Hf", "Hf", "Hf", "Hf", "Hf", "Hf", "Hf", "O", "O", "O", "O", "O", "O", "O", "Hf", "Hf", "Hf", "O", "O", "Hf", "O", "O", "O", "Zn", "Hf", "O", "Zn", "O", "Zn", "O", "Zn", "Zn", "Zn", "Zn", "Zn", "Zn", "Zn", "Zn", "Zn", "Zn", "Zn", "O", "O", "O", "O", "O", "O", "O", "Zn", "Zn", "Zn", "Zn", "Zn", "Zn", "Zn", "O", "O", "O", "O", "O", "O", "O", "Zn", "Zn", "Zn", "Zn", "Zn", "Zn", "Zn", "O", "O", "O", "O", "O", "O", "O", "Zn", "Zn", "Zn", "Zn", "Zn", "Zn", "Zn", "O", "O", "O", "O", "O", "O", "O", "Zn", "Zn", "Zn", "Zn", "Zn", "Zn", "Zn", "O", "O", "O", "O", "O", "O", "O", "Zn", "Zn", "Zn", "Zn", "Zn", "Zn", "Zn", "O", "O", "O", "O", "O", "O", "O", "Zn", "Zn", "Zn", "Zn", "Zn", "Hf", "O", "Hf", "O", "Zn", "Hf", "O", "O", "Hf", "O", "Hf", "Hf", "Hf", "O", "O", "Hf", "Hf", "Hf", "Ni", "Ni", "Ni", "Ni", "Ni", "Ni", "Hf", "Hf", "Hf", "Hf", "Hf", "Hf", "Hf", "Hf", "Hf", "Hf", "Hf", "Hf", "Ni", "Ni", "Ni", "Ni", "Ni", "Ni"], "cartesian_positions_angstrom": [[4.081, 5.092, -14.441], [-5.629, 2.992, -14.552], [-0.9, 4.202, -14.317], [-2.81, 2.206, -12.99], [-1.217, 6.872, -12.834], [-4.041, 5.176, -12.724], [0.165, 1.718, -12.745], [1.475, 5.423, -12.562], [0.823, 7.548, -12.694], [3.324, 4.341, -12.619], [-5.8, 4.487, -11.788], [6.535, 5.664, -11.525], [-2.656, 6.12, -11.518], [2.842, 6.618, -11.388], [-3.32, 3.58, -11.334], [-1.267, 4.231, -11.124], [4.511, 5.273, -11.009], [-5.142, 2.67, -10.806], [0.692, 3.637, -11.842], [-0.542, 2.54, -10.016], [1.599, 2.859, -9.952], [3.172, 4.001, -9.929], [-5.828, 3.846, -9.332], [4.898, 5.767, -9.122], [0.186, 6.06, -9.717], [-0.759, 1.722, -8.198], [0.998, 2.781, -7.841], [3.604, 4.596, -7.989], [-2.005, 2.927, -7.4], [-6.652, 2.433, -7.932], [-3.527, 5.621, -7.52], [1.961, 6.63, -7.812], [-3.909, 3.655, -7.609], [0.441, 4.675, -7.809], [-1.833, 5.916, -8.4], [-4.963, 2.76, -5.589], [-3.275, 5.677, -5.501], [-1.713, 2.816, -5.393], [-0.006, 5.657, -5.613], [0.043, -0.001, -5.769], [1.559, 2.806, -5.529], [3.197, 5.613, -5.694], [-6.507, 3.775, -4.894], [3.159, 3.756, -4.925], [-3.333, 3.782, -4.896], [-1.627, 6.58, -4.933], [-1.613, 0.892, -4.968], [-0.054, 3.742, -4.913], [1.627, 6.543, -4.866], [-6.478, 3.74, -2.929], [3.239, 3.74, -2.929], [-3.239, 3.74, -2.929], [-1.619, 6.545, -2.929], [-1.619, 0.935, -2.929], [0.0, 3.74, -2.929], [1.619, 6.545, -2.929], [-4.858, 2.805, -2.296], [-3.239, 5.61, -2.296], [-1.619, 2.805, -2.296], [0.0, 5.61, -2.296], [0.0, 0.0, -2.296], [1.619, 2.805, -2.296], [3.239, 5.61, -2.296], [-4.858, 2.805, -0.316], [-3.239, 5.61, -0.316], [-1.619, 2.805, -0.316], [0.0, 5.61, -0.316], [0.0, 0.0, -0.316], [1.619, 2.805, -0.316], [3.239, 5.61, -0.316], [-6.478, 3.74, 0.316], [3.239, 3.74, 0.316], [-3.239, 3.74, 0.316], [-1.619, 6.545, 0.316], [-1.619, 0.935, 0.316], [0.0, 3.74, 0.316], [1.619, 6.545, 0.316], [-6.478, 3.74, 2.296], [3.239, 3.74, 2.296], [-3.239, 3.74, 2.296], [-1.619, 6.545, 2.296], [-1.619, 0.935, 2.296], [0.0, 3.74, 2.296], [1.619, 6.545, 2.296], [-4.858, 2.805, 2.929], [-3.239, 5.61, 2.929], [-1.619, 2.805, 2.929], [0.0, 5.61, 2.929], [0.0, 0.0, 2.929], [1.619, 2.805, 2.929], [3.239, 5.61, 2.929], [-4.814, 2.849, 4.899], [-3.242, 5.63, 4.898], [-1.609, 2.85, 4.897], [0.0, 5.601, 4.9], [0.014, -0.01, 4.897], [1.63, 2.837, 4.888], [3.25, 5.575, 4.895], [-6.467, 3.77, 5.497], [3.243, 3.716, 5.655], [-3.208, 3.79, 5.61], [-1.618, 6.532, 5.568], [-1.618, 0.958, 5.455], [0.025, 3.737, 5.606], [1.635, 6.562, 5.444], [-1.633, 1.013, 7.392], [1.673, 6.595, 7.384], [-6.5, 3.805, 7.435], [-1.535, 6.532, 7.534], [-3.189, 3.857, 7.592], [0.012, 3.765, 7.58], [3.242, 3.727, 7.627], [-4.844, 2.88, 7.971], [6.456, 5.634, 7.956], [3.262, 5.639, 8.025], [0.116, 5.644, 8.095], [-1.625, 2.841, 8.186], [-3.185, 5.725, 8.504], [1.615, 2.765, 8.442], [-5.32, 2.749, 9.823], [-0.177, 0.311, 9.896], [3.514, 5.764, 9.969], [0.76, 5.364, 10.016], [-1.648, 2.537, 10.177], [-2.919, 6.242, 10.532], [-0.914, 6.218, 10.674], [1.27, 2.577, 10.504], [3.2, 2.897, 11.155], [-3.93, 1.714, 11.539], [-0.274, 7.545, 12.155], [-6.532, 4.06, 12.245], [-2.742, 5.065, 12.236], [-1.44, 0.659, 12.322], [0.858, 3.612, 12.451], [2.678, 4.541, 12.54], [-1.141, 3.868, 12.68], [-4.512, 4.151, 12.699], [-0.598, 5.89, 13.324], [-1.576, 8.364, 13.764], [-2.584, 6.387, 13.943], [0.892, 2.107, 14.076], [-3.889, 1.587, 14.239], [3.222, 2.915, 14.861], [-1.538, 2.095, 14.942], [0.162, 6.514, 15.096], [3.98, 5.297, 15.026], [-5.48, 3.327, 15.17], [-0.694, 4.297, 15.227], [-3.122, 3.991, 15.983], [1.716, 4.702, 16.052], [0.095, 0.006, 16.048], [4.418, 3.836, 17.473], [-5.302, 1.927, 17.495], [-0.444, 2.876, 17.428], [2.244, 1.958, 17.518], [-0.95, 5.715, 17.637], [-2.594, 1.046, 17.401], [1.854, 4.817, 19.002], [0.045, 0.098, 18.976], [-3.197, 3.734, 18.902], [4.241, 5.23, 20.017], [-5.596, 3.378, 20.063], [-0.598, 4.198, 19.949], [3.426, 2.884, 20.032], [0.066, 6.669, 20.067], [-1.549, 1.974, 19.949]]}}], "notes_on_the_results": {"notes": ["in cell 1 one or more of the contact's atoms have at least four O neighbours, as in their oxide, which the mixed layer's thickness can miss; the barrier is that of this reacted interface", "in cell 1 the two interfaces together hold much more O than the semiconductor's formula gives, as the search could add and remove atoms; a real contact with less O to draw on could have another barrier", "at electron barriers under 0.37 eV the Fermi level is inside r²SCAN's own conduction band, whose electrons may hold the barrier up", "in its cell the two crystals have mixed, so the interface isn't abrupt: the barrier there is that of the mixed layer found, and not of the contact's own crystal and face, and the interface energy includes the heat of that reaction, as far as this thin cell and short search let it go", "the search could add or remove atoms at the chemical potentials given, as if from a reservoir, and the interface energy includes what that gained; had the two crystals been their only source, with pure elements left over, the same cells would give −3.00 J/m², or less if those elements reacted in turn"]}, "run_times": ["structure search with the learned potential PET-MAD (166 atoms): 947 s on 16 vCPUs (AMD EPYC).", "r²SCAN relaxation in our DFT code (166 atoms): 389 s on 16 vCPUs (AMD EPYC).", "r²SCAN single point in our DFT code (166 atoms): 1,456 s on 16 vCPUs (AMD EPYC)."]}